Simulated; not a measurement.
{"layers_of": "C2H5", "formula": "C2H5", "series": "Only the coverage changes.", "face": "γ-TiAl(110)", "about": "Part of a network of reactions for the thermal atomic layer deposition of TiAl on itself. The slab was cut from the crystal at rev-vdW-DF2's lattice (a = 2.808, c = 4.064 Å), and is 8.4 Å thick, with its lowest 57% of atoms held and Al outermost. Its indices are those of the usual four-atom cell, whose a is √2 times that one. In rev-vdW-DF2 it had the lowest surface energy, by only 1 to 3%, of 8 endings of 5 low-index faces that aren't polar, each in its smallest cell, at chemical potentials midway between those of the film's equilibria with its two neighbouring solids. In rev-vdW-DF2's tests of this slab with Cl, CO and an adatom, a finer k-mesh than the energies' moved an energy of adsorption by up to 0.02 eV (1.3%), a wider cell (where the site was the same) by 0.02 eV (1.4%), and more held layers by 0.09 eV (6.0%), where the percentages are of those energies' mean size. The film is taken to be this form of the crystal, though it may grow in another, or be amorphous. The clean slab has no moment in rev-vdW-DF2, but r²SCAN+rVV10 has a magnetic state that is 5 meV an atom lower, which isn't used.", "method": "Plane-wave PAW DFT in our DFT code. rev-vdW-DF2 made the structures and vibrations, from starts that learned potentials proposed, and r²SCAN+rVV10, optB88-vdW and RPBE are single points on those structures. optB88-vdW is close kin to rev-vdW-DF2, so their agreement shows little. RPBE has no dispersion, so it binds large fragments too weakly, to the slab and to each other. A star marks what is adsorbed. Energies are electronic, with no zero-point energy unless they say so. PET-MAD ran with D3 dispersion. The slab is Al48Ti36, with its lowest 48 atoms held, in a cell of 1.37 nm² by 27.5 Å, with a dipole correction. Its k-mesh is 2×2 shifted for structures and 3×3 for energies, which are extrapolated from a Gaussian smearing of 0.2 eV. Each energy had a search for lower electronic states. rev-vdW-DF2's also tested for a magnet, and the other methods have spin only where it found one. Each layer is the lowest that was found with every copy whole and touching the slab, and with no atom of the slab over about 1.8 Å from its site. It has to repeat with the cell, so an order that doesn't fit is missed. Copies may not come within bonding distance, of about 1.25 single bonds, except by metal, Si or B atoms, or as bare P. Nothing here tests a layer against breaking up, or against a compound of the film.", "known_errors": ["Against 9 binding energies of H, O and small molecules on Ru, Rh and Ir, derived from measurements, the mean absolute error was 0.33 eV (29% of the mean size) in rev-vdW-DF2, 0.49 (43%) in r²SCAN+rVV10, 0.33 (29%) in optB88-vdW and 0.29 (25%) in RPBE. In rev-vdW-DF2, all of them were too strong. RPBE's error is mostly that of NH₃ and two alkanes, which it binds too weakly or not at all. In rev-vdW-DF2, 7 differences between them of over 0.2 eV (0.61 on average) were 25% off, and 100% had the right sign. So rev-vdW-DF2 missed our pass mark (0.2 eV and 25%, with differences under 50% off and 85% right in sign). Trends between faces are barely tested. No measured case had a halogen, a precursor or a large ligand, or was on Mo or a compound.", "Against the 7 densest layers seen in vacuum on Ru and Rh, the mean absolute error was 0.10 of a layer (17% of the mean size) in rev-vdW-DF2, 0.14 (23%) in r²SCAN+rVV10, 0.10 (17%) in optB88-vdW and 0.08 (14%) in RPBE. Ours end where one more molecule binds by under 30 kT, partly at assumed temperatures, and Cl's and Br's were 56% and 31% too dense in rev-vdW-DF2, though slow sticking may limit the measured ones. Against 2 measured falls of binding with coverage on Ru, the mean absolute error was 0.18 eV (41% of the mean size) in rev-vdW-DF2, 0.15 (34%) in r²SCAN+rVV10, 0.18 (40%) in optB88-vdW and 0.07 (16%) in RPBE. So rev-vdW-DF2 met our pass mark (20% in the layers, and 0.2 eV and 50% in the falls). No measured case was of a large ligand, or on Mo or a compound.", "For 42 random fragments and faces, a search twice as long from another seed differed by 0.010 eV a copy on average over 216 counts (4% of their mean change with coverage), and 0.24 at worst, where no atom of the slab had moved by over 0.8 Å. Where one had, it was 0.037 eV a copy on average over 69 counts (11% of their mean change with coverage), and 0.23 at worst.", "In 54 random cases with no spin in the narrower cells, VASP's r²SCAN+rVV10 gave the changes in a copy's mean energy with coverage within 0.011 eV of this program's on average (2.4% of their mean size), and 0.05 eV at worst."], "search": "At each count the learned potential PET-MAD began 80 to 96 relaxations, of ordered and random arrangements and of changes to the lowest. Another learned potential also ranked the lowest, with short anneals. DFT relaxed up to 5 of each count, and a lower one may exist.", "reaction": "2 CH4(g) → C2H5* + 1.5 H2(g)", "how_to_read": "A further copy's energy is the mean for those added since the row before. Structures have z from the clean slab's highest atom, and leave out H. Distances between copies leave out H.", "clean_face_in_rev-vdW-DF2": {"sides_Å": [[12.19, 0.0], [-4.06, 11.23]], "repeats_of_its_smallest_cell": 12, "work_function_eV": 4.29, "highest_atoms_Å": "Ti 6.10 0.00 -1.32; Ti 2.03 0.00 -1.32; Ti 10.16 0.00 -1.32; Ti 6.09 2.81 -1.32; Ti 2.03 2.81 -1.32; Ti 10.16 2.81 -1.32; Ti 6.09 5.62 -1.32; Ti 2.03 5.62 -1.32; Ti -2.03 5.62 -1.32; Ti 6.09 8.43 -1.32; Ti 2.03 8.43 -1.32; Ti -2.03 8.42 -1.32; Al 8.13 1.40 0.00; Al 4.06 1.40 0.00; Al 0.00 1.40 0.00; Al 8.13 4.21 0.00; Al 4.06 4.21 0.00; Al 0.00 4.21 0.00; Al 8.13 7.02 0.00; Al 4.06 7.02 0.00; Al 0.00 7.02 0.00; Al 8.13 9.83 0.00; Al 4.06 9.83 0.00; Al 0.00 9.83 0.00"}, "layers": [{"copies": 1, "per_nm²": 0.7, "each_further_copy_eV": {"rev-vdW-DF2": 1.26, "r²SCAN+rVV10": 1.42, "optB88-vdW": 1.18, "RPBE": 1.72, "range": "0.54 eV, 39% of their mean size (0.24 eV without RPBE)", "signs": "agree"}, "in_rev-vdW-DF2": {"copies_by_their_bonds": {"C to 1 Al": 1}, "bonds_to_the_slab_Å": {"C–Al": "2.01"}, "mean_bader_charge_e": -0.72, "work_function_eV": 4.38, "largest_move_of_a_slab_atom_Å": 0.34, "structure_Å": "C 8.12 9.84 2.36; C 8.04 8.47 3.04"}}, {"copies": 3, "per_nm²": 2.2, "mean_of_all_copies_eV": {"rev-vdW-DF2": 1.18, "r²SCAN+rVV10": 1.32, "optB88-vdW": 1.13, "RPBE": 1.84}, "in_rev-vdW-DF2": {"copies_by_their_bonds": {"C to 1 Al": 2, "C to 1 Al and 2 Ti; H to 1 Ti (×2)": 1}, "bonds_to_the_slab_Å": {"C–Al": "2.00 to 2.10", "C–Ti": "2.40 to 2.41", "H–Ti": "2.00 to 2.04"}, "to_the_nearest_other_copy_Å": "3.47 to 3.54", "mean_bader_charge_e": -0.8, "work_function_eV": 4.13, "largest_move_of_a_slab_atom_Å": 1.25, "structure_Å": "C 5.86 1.45 0.74; C 5.41 1.64 2.22; C -0.18 9.75 2.36; C -0.64 8.42 2.97; C 8.91 1.38 2.67; C 8.72 0.00 3.32"}}, {"copies": 4, "per_nm²": 2.9, "mean_of_all_copies_eV": {"rev-vdW-DF2": 1.16, "r²SCAN+rVV10": 1.3, "optB88-vdW": 1.09, "RPBE": 1.79}, "in_rev-vdW-DF2": {"copies_by_their_bonds": {"C to 1 Al": 3, "C to 1 Al and 2 Ti; H to 1 Ti (×2)": 1}, "bonds_to_the_slab_Å": {"C–Al": "2.00 to 2.10", "C–Ti": "2.43", "H–Ti": "2.04 to 2.05"}, "to_the_nearest_other_copy_Å": "3.53 to 4.23", "mean_bader_charge_e": -0.77, "work_function_eV": 4.21, "largest_move_of_a_slab_atom_Å": 1.22, "structure_Å": "C 5.79 1.40 0.78; C 5.29 1.44 2.26; C 8.80 1.45 2.65; C 8.68 0.08 3.34; C 0.28 1.37 2.35; C 0.38 2.74 3.04; C 8.17 7.00 2.32; C 8.39 5.64 3.00"}}, {"copies": 5, "per_nm²": 3.7, "mean_of_all_copies_eV": {"rev-vdW-DF2": 1.15, "r²SCAN+rVV10": 1.31, "optB88-vdW": 1.08, "RPBE": 1.78}, "in_rev-vdW-DF2": {"copies_by_their_bonds": {"C to 1 Al": 4, "C to 1 Al and 2 Ti; H to 1 Ti (×2)": 1}, "bonds_to_the_slab_Å": {"C–Al": "2.00 to 2.10", "C–Ti": "2.43", "H–Ti": "2.04 to 2.06"}, "to_the_nearest_other_copy_Å": "3.54 to 4.03", "mean_bader_charge_e": -0.76, "work_function_eV": 4.27, "largest_move_of_a_slab_atom_Å": 1.21, "structure_Å": "C 5.78 1.39 0.77; C 5.28 1.43 2.25; C 8.79 1.44 2.64; C 8.65 0.07 3.31; C 0.30 1.36 2.34; C 0.43 2.71 3.03; C 4.09 7.04 2.36; C 4.15 5.68 3.05; C 8.12 7.02 2.35; C 8.06 8.40 3.00"}}, {"copies": 6, "per_nm²": 4.4, "mean_of_all_copies_eV": {"rev-vdW-DF2": 1.16, "r²SCAN+rVV10": 1.31, "optB88-vdW": 1.08, "RPBE": 1.8}, "in_rev-vdW-DF2": {"copies_by_their_bonds": {"C to 1 Al": 5, "C to 1 Al and 2 Ti; H to 1 Ti (×2)": 1}, "bonds_to_the_slab_Å": {"C–Al": "2.00 to 2.10", "C–Ti": "2.40 to 2.42", "H–Ti": "2.01 to 2.06"}, "to_the_nearest_other_copy_Å": "3.44 to 4.04", "mean_bader_charge_e": -0.75, "work_function_eV": 4.32, "largest_move_of_a_slab_atom_Å": 1.22, "structure_Å": "C -0.08 9.69 2.35; C -0.23 8.28 2.95; C 5.79 1.43 0.74; C 5.29 1.64 2.21; C 8.76 1.43 2.64; C 8.57 0.06 3.30; C 0.30 1.36 2.34; C 0.43 2.72 3.03; C 4.03 7.11 2.35; C 4.02 5.76 3.07; C 8.08 7.02 2.34; C 8.00 8.41 2.99"}}, {"copies": 7, "per_nm²": 5.1, "mean_of_all_copies_eV": {"rev-vdW-DF2": 1.17, "r²SCAN+rVV10": 1.33, "optB88-vdW": 1.09, "RPBE": 1.86}, "in_rev-vdW-DF2": {"copies_by_their_bonds": {"C to 1 Al": 6, "C to 1 Al and 2 Ti; H to 1 Ti (×2)": 1}, "bonds_to_the_slab_Å": {"C–Al": "2.00 to 2.11", "C–Ti": "2.40 to 2.44", "H–Ti": "2.02 to 2.06"}, "to_the_nearest_other_copy_Å": "3.43 to 3.95", "mean_bader_charge_e": -0.73, "work_function_eV": 4.35, "largest_move_of_a_slab_atom_Å": 1.28, "structure_Å": "C 4.08 9.76 2.34; C 4.01 11.10 3.08; C 0.07 9.88 2.35; C -0.18 11.27 2.95; C 7.72 7.18 2.31; C 8.97 7.48 3.14; C 9.87 4.15 0.74; C 9.37 3.98 2.21; C 0.73 4.58 2.65; C 0.47 6.02 3.08; C 4.42 4.18 2.31; C 4.30 5.53 3.04; C -0.03 1.25 2.30; C -0.18 -0.17 2.86"}}, {"copies": 8, "per_nm²": 5.8, "mean_of_all_copies_eV": {"rev-vdW-DF2": 1.2, "r²SCAN+rVV10": 1.34, "optB88-vdW": 1.12, "RPBE": 1.95}, "in_rev-vdW-DF2": {"copies_by_their_bonds": {"C to 1 Al": 6, "C to 1 Al and 2 Ti; H to 1 Ti (×2)": 2}, "bonds_to_the_slab_Å": {"C–Al": "2.01 to 2.12", "C–Ti": "2.37 to 2.44", "H–Ti": "2.05 to 2.09"}, "to_the_nearest_other_copy_Å": "3.45 to 3.59", "mean_bader_charge_e": -0.76, "work_function_eV": 4.12, "largest_move_of_a_slab_atom_Å": 1.42, "structure_Å": "C 8.29 4.34 2.35; C 9.70 4.71 2.83; C 0.76 1.89 2.66; C 1.64 1.27 3.76; C 7.95 9.68 2.29; C 8.84 8.76 3.14; C 0.16 9.96 2.35; C 1.56 10.33 2.83; C 4.83 7.51 2.66; C 5.70 6.89 3.76; C 3.89 4.06 2.29; C 4.78 3.14 3.14; C 1.79 6.89 0.69; C 1.22 6.68 2.13; C 9.92 1.28 0.69; C 9.35 1.06 2.13"}}, {"copies": 9, "per_nm²": 6.6, "mean_of_all_copies_eV": {"rev-vdW-DF2": 1.27, "r²SCAN+rVV10": 1.41, "optB88-vdW": 1.2, "RPBE": 2.07}, "in_rev-vdW-DF2": {"copies_by_their_bonds": {"C to 1 Al": 7, "C to 1 Al and 2 Ti; H to 1 Ti (×2)": 2}, "bonds_to_the_slab_Å": {"C–Al": "2.00 to 2.10", "C–Ti": "2.38 to 2.40", "H–Ti": "2.02 to 2.04"}, "to_the_nearest_other_copy_Å": "3.35 to 3.44", "mean_bader_charge_e": -0.75, "work_function_eV": 4.17, "largest_move_of_a_slab_atom_Å": 1.39, "structure_Å": "C 7.68 3.99 2.14; C 8.85 3.87 3.11; C 3.80 6.76 2.31; C 4.10 5.41 2.95; C 4.65 10.08 2.62; C 4.42 11.45 3.25; C 0.81 4.34 2.19; C 0.13 4.33 3.56; C 1.83 9.85 0.68; C 1.31 9.69 2.15; C 3.70 1.45 2.32; C 4.88 1.80 3.23; C 11.75 1.15 2.16; C 12.64 0.86 3.36; C 7.51 7.33 2.69; C 8.10 8.65 3.19; C -1.83 7.00 0.67; C -1.29 7.18 2.11"}}, {"copies": 12, "per_nm²": 8.8, "mean_of_all_copies_eV": {"rev-vdW-DF2": 1.56, "r²SCAN+rVV10": 1.69, "optB88-vdW": 1.5, "RPBE": 2.48}, "in_rev-vdW-DF2": {"copies_by_their_bonds": {"C to 1 Al": 8, "C to 1 Al and 2 Ti; H to 1 Ti (×2)": 4}, "bonds_to_the_slab_Å": {"C–Al": "2.00 to 2.11", "C–Ti": "2.29 to 2.61", "H–Ti": "1.98 to 2.06"}, "to_the_nearest_other_copy_Å": "3.12 to 3.35", "mean_bader_charge_e": -0.78, "work_function_eV": 4.03, "largest_move_of_a_slab_atom_Å": 1.55, "structure_Å": "C 8.88 6.95 2.20; C 8.34 6.74 3.64; C 0.48 1.74 2.14; C 0.20 1.22 3.55; C 8.73 1.02 2.27; C 8.14 1.45 3.62; C 4.62 7.11 2.22; C 4.02 6.67 3.56; C -2.10 9.97 0.49; C -1.56 10.10 1.93; C 2.44 9.79 0.91; C 2.45 9.74 2.45; C 6.46 4.19 0.74; C 6.75 4.23 2.25; C -1.69 3.96 2.71; C -0.97 4.36 4.00; C 4.67 1.53 2.23; C 4.04 1.16 3.58; C 0.44 6.89 2.23; C -0.06 7.58 3.50; C 2.05 4.20 0.56; C 2.62 4.17 1.99; C 7.05 9.43 2.73; C 6.17 9.81 3.92"}}, {"copies": 13, "per_nm²": 9.5, "mean_of_all_copies_eV": {"rev-vdW-DF2": 1.82, "r²SCAN+rVV10": 1.95, "optB88-vdW": 1.77, "RPBE": 2.8}, "in_rev-vdW-DF2": {"copies_by_their_bonds": {"C to 1 Al": 8, "C to 1 Al; C to 1 Al and 2 Ti; H to 1 Ti (×2)": 2, "C to 1 Al and 2 Ti; H to 1 Ti (×2)": 2, "C to 1 Al; C to 1 Al and 1 Ti; H to 1 Ti": 1}, "bonds_to_the_slab_Å": {"C–Al": "2.03 to 2.54", "C–Ti": "2.30 to 2.66", "H–Ti": "1.94 to 2.12"}, "to_the_nearest_other_copy_Å": "2.78 to 3.27", "mean_bader_charge_e": -0.8, "work_function_eV": 3.83, "largest_move_of_a_slab_atom_Å": 1.72, "structure_Å": "C 8.53 1.13 2.25; C 7.93 1.57 3.60; C 4.75 6.98 2.11; C 4.26 6.38 3.43; C 6.09 9.82 0.41; C 6.72 9.87 1.80; C 1.86 7.99 1.14; C 0.90 8.76 2.02; C 8.37 7.16 2.30; C 7.72 7.27 3.68; C 0.37 1.66 2.23; C -0.07 0.98 3.53; C 4.58 1.41 2.25; C 3.99 1.97 3.55; C -0.88 6.76 3.08; C 0.38 6.18 3.71; C -2.02 3.85 2.86; C -1.43 3.77 4.28; C -1.72 10.07 0.89; C -1.71 10.25 2.43; C 6.42 4.22 0.65; C 6.66 4.20 2.17; C 1.90 4.27 0.43; C 2.50 4.34 1.84; C 3.27 9.69 3.14; C 4.47 9.72 4.10"}}], "denser_layers": "The search stopped once further copies bound over 3.5 eV more weakly than a lone one on PET-MAD. ", "lower_structures": ["In rev-vdW-DF2, with 13 in the cell, a start in which one of the slab's atoms left its site ended 1.64 eV a cell lower, so that layer is at best metastable."], "doubts": ["Some of these results are doubtful; see the notes after them."], "notes_on_the_results": {"doubts": ["With 3, 4, 5, 6, 7, 8, 9, 12, 13 in the cell, atoms of the slab move by up to 1.7 Å, which the listed structures don't show. So those energies include a lifting of atoms or a rebuilding of the face, which wasn't searched for itself. They can lie several eV a cell above the lowest, so no further copy's energy is listed between such a row and the next."]}, "run_times": ["a search for a fragment's layers with the learned potential PET-MAD (182 atoms): 8,131 s on 16 vCPUs (AMD EPYC).", "anneals by molecular dynamics, and relaxations with a learned potential, and not DFT, 10 runs (91 to 175 atoms): 95 to 142 s each on one shared H100.", "relaxations with a learned potential, and not DFT, 10 runs (91 to 175 atoms): 1 to 3 s each on one shared H100.", "rev-vdW-DF2 relaxation of a slab in our DFT code, 43 runs (84 to 175 atoms): 24 to 595 s each on 16 vCPUs (AMD EPYC, Intel Xeon).", "rev-vdW-DF2 single point on a slab in our DFT code, with a search for lower electronic states, 12 runs (84 to 175 atoms): 22 to 597 s each on 16 vCPUs (AMD EPYC).", "r²SCAN+rVV10 single point on a slab in our DFT code, with a search for lower electronic states, 11 runs (84 to 175 atoms): 122 to 307 s each on 16 vCPUs (AMD EPYC).", "optB88-vdW single point on a slab in our DFT code, with a search for lower electronic states, 11 runs (84 to 175 atoms): 37 to 95 s each on 16 vCPUs (AMD EPYC, Intel Xeon).", "RPBE single point on a slab in our DFT code, with a search for lower electronic states, 11 runs (84 to 175 atoms): 27 to 90 s each on 16 vCPUs (AMD EPYC)."]}